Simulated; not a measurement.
{"formula": "La3Zn2Sb3O14", "space_group": "R-3m", "property": "spin–orbit splittings at the band edges", "method": {"name": "r²SCAN with spin–orbit coupling", "program": "dft", "known_error": "In our tests on 11 semiconductors with no atom heavier than tellurium, r²SCAN's split-off energies were typically 5% under the measured ones (in Carrier and Wei, arXiv:cond-mat/0403409), while its gaps are usually too narrow, and its spin splittings have had only one test against measurement (Sakano et al., arXiv:1205.3005)."}, "notes": ["The bands, and so the gap, were made self-consistent with spin–orbit coupling, with no atom moved.", "The crystal has an inversion, which with time reversal keeps every level twofold, so no band's spins are split.", "The remaining notes are on the crystal's structure and ground state.", "The gap in r²SCAN is typically 20 to 30% too narrow, by our tests."], "values": {"r²SCAN_gap_without_the_coupling_eV": 2.95, "r²SCAN_gap_with_the_coupling_eV": 2.95, "valence_top_at": "Γ", "conduction_bottom_at": "Γ", "valence_spin_splitting_meV": 0, "valence_spin_splitting_coefficient_α_eV_Å": 0, "conduction_spin_splitting_meV": 0, "conduction_spin_splitting_coefficient_α_eV_Å": 0}, "structure": {"cell": {"a": 7.55, "c": 17.551}, "sites": [["La", "9d", 0.5, 0, 0.5], ["Zn", "3a", 0, 0, 0], ["Zn", "3b", 0, 0, 0.5], ["Sb", "9e", 0.5, 0, 0], ["O", "6c", 0, 0, 0.1073], ["O", "18h", 0.1296, 0.8704, 0.6871], ["O", "18h", 0.1442, 0.8558, 0.4428]], "relaxed_in": "r²SCAN", "starting_structure": "a guess, made by putting other elements into another crystal's structure, and relaxing or resizing it with learned potentials"}, "ground_state": {"method": "r²SCAN", "program": "dft", "energy_above_hull_meV_per_atom": 0, "magnetic_order": "none"}, "notes_on_the_results": {"notes": ["Without the coupling, neither edge is a threefold level that lies clear of the other bands, so no split-off energy is given."]}, "run_times": {"this_property": ["r²SCAN+SOC single point with band energies (22 atoms, 50 k-points, with a search for the band edges over many further k-points): 22 s on 16 vCPUs (AMD EPYC)."]}}